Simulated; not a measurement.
{"formula": "C6H4BO2Br", "space_group": "C2/c", "property": "band gap", "method": {"name": "HSE06, without phonons or spin–orbit coupling, but for the values that name the coupling", "program": "dft", "known_error": "In our tests on crystals of molecules or rare-gas atoms, HSE06's gap was 2 to 4.6 eV narrower than our G₀W₀'s and 3.8 narrower than one measured band gap, though 0.3 above one edge of absorption."}, "notes": ["HSE06's band edges were sought on its k-mesh, at points where the ground state's bands lie at or near their edges, and where its own levels pointed to a narrower gap. So a place that symmetry doesn't fix is usually taken from those bands, and is only rough.", "Coordinates of k are in the reciprocal axes of the conventional cell."], "structure": {"cell": {"a": 10.611, "b": 9.956, "c": 7.048, "beta": 120.48}, "sites": [["C", "8f", 0.0704, 0.0115, 0.2665], ["C", "8f", 0.0703, 0.2252, 0.7655], ["C", "8f", 0.1443, 0.1055, 0.7826], ["H", "8f", 0.1252, 0.3192, 0.7775], ["H", "8f", 0.2534, 0.1048, 0.8063], ["B", "4e", 0, 0.2185, 0.25], ["O", "8f", 0.1167, 0.1425, 0.2781], ["Br", "4e", 0, 0.4093, 0.25]], "relaxed_in": "r²SCAN+rVV10", "starting_structure": "a measured one from the Crystallography Open Database"}, "values": {"band_gap_eV": 4.55, "gap_type": "indirect", "valence_top_at": "Γ", "conduction_bottom_at": "near k = (0.54, 0, −0.39)", "least_direct_gap_eV": 4.62, "least_direct_gap_at": "Γ", "band_gap_with_spin_orbit_eV": 4.55}, "ground_state": {"method": "r²SCAN+rVV10", "program": "dft", "energy_above_hull_meV_per_atom": 245, "band_gap_eV": 3.81, "magnetic_order": "none"}, "notes_on_the_results": {"notes": ["Spin–orbit coupling doesn't change the gap in r²SCAN on this structure, and so is taken not to change HSE06's.", "The remaining notes are on the crystal's structure and ground state.", "Its volume ends 5% smaller than in the measured structure from which it began. The calculation leaves out thermal and zero-point expansion."]}, "run_times": {"this_property": ["HSE06 single point with band energies (28 atoms, 18 k-points, bands at 6 k-points): 15 s on 16 vCPUs (AMD EPYC).", "r²SCAN single point (28 atoms, 36 k-points): 10 s on 4 vCPUs (Intel Xeon).", "r²SCAN single point (28 atoms, 120 k-points): 8 s on 16 vCPUs (AMD EPYC).", "r²SCAN single point with band energies, 3 runs (28 atoms, 36 k-points): from 4 s (bands at 15 k-points) to 11 s (bands at 89 k-points) on 16 vCPUs (AMD EPYC), summing to 20 s.", "r²SCAN+SOC single point with band energies (28 atoms, 36 k-points, with a search for the band edges over many further k-points): 15 s on 16 vCPUs (AMD EPYC).", "Together these used 16 vCPU-minutes.", "Of these, the runs added for a study of the band edges with spin–orbit coupling (methods run: r²SCAN, r²SCAN+SOC) used 12 vCPU-minutes.", "A calculation may also rest on runs that weren't added for it."]}}